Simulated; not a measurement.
{"formula": "Sr2Ir3O8", "space_group": "C2/m", "property": "Bader charges", "method": {"name": "r²SCAN, with Bader's analysis of the density", "program": "our DFT code", "known_error": "In our tests on over 100 crystals, our DFT code's and VASP's mean charges of an element differed by 0.01 e in the median, and by about 0.3 e at most, in perchlorates, where our DFT code's match a calculation with all the electrons."}, "notes": ["Sites are numbered by element in the order of the structure's list, and are given only where an element's atoms differ by 0.05 e or more.", "A Bader charge is not an oxidation state: in a salt it's usually smaller, and in an alloy it also counts how the atoms share the space.", "Our own script averages the atoms' charges, and gives any maximum of the density on a bond between two like atoms of a non-metal or metalloid to those atoms.", "The values leave out spin–orbit coupling.", "The remaining notes are on the crystal's structure and ground state.", "The ground state's two gaps alone don't show whether spin–orbit coupling has inverted the bands.", "The magnetic orders were compared without spin–orbit coupling, which is strong on Ir, and can change which is lowest.", "r²SCAN can choose the wrong magnetic order, or give one to a crystal that really has none."], "caution": "The crystal's structure or ground state is in some doubt; see the notes after the results.", "values": {"mean_charges_e": {"Sr": 1.66, "Ir": 1.71, "O": -1.05}, "charges_of_unlike_sites_e": {"O1": -1.04, "O2": -1.0, "O3": -1.09}, "mean_basin_volumes_Å3": {"Sr": 17.8, "Ir": 13.4, "O": 13.3}}, "structure": {"cell": {"a": 11.358, "b": 6.361, "c": 5.391, "beta": 110.76}, "sites": [["Sr", "4i", 0.2801, 0, 0.8325], ["Ir", "2a", 0, 0, 0], ["Ir", "4h", 0, 0.2546, 0.5], ["O", "4i", 0.0918, 0, 0.4088], ["O", "4i", 0.4013, 0, 0.5409], ["O", "8j", 0.097, 0.2189, 0.8868]], "relaxed_in": "r²SCAN", "starting_structure": "a calculated one from the Alexandria database"}, "ground_state": {"method": "r²SCAN", "program": "our DFT code", "energy_above_hull_meV_per_atom": 27, "magnetic_order": "antiferromagnetic"}, "notes_on_the_results": {"notes": ["The remaining notes are on the crystal's structure and ground state.", "In its magnetic order, a distortion strains the crystal by up to 0.9% and shifts atoms by up to 0.04 Å, which is averaged out in the structure that is given.", "Without a U, the gap in r²SCAN of a compound with moments on an open d shell can be several times too narrow."]}, "run_times": {"this_property": ["Our DFT code, r²SCAN single point with Bader charges (26 atoms, 256 k-points, spin-polarised): 60 s on 16 vCPUs (AMD EPYC)."]}}